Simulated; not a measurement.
{"formula": "RbSnSeS2", "space_group": "P-1", "property": "orbital make-up of the electronic states", "method": {"name": "r²SCAN+rVV10, with Löwdin's projections of the states", "program": "our DFT code", "known_error": "In our tests on 61 crystals, our DFT code and VASP agreed within 0.05 eV on a centre and 1 point on a share nine times in ten, but another choice of orbitals often changes a share by 10 to 60% of itself, and typically moves a centre by 0.1 eV, or by 0.3 for an early metal's d and 0.7 for a metal's p."}, "notes": ["Our DFT code projects the states on free atoms' orbitals, made orthogonal by Löwdin's method, and our own script averages over energy, so counts and shares are approximate.", "A shell's centre is the mean energy of the middle 80% of its filled states, over all its element's atoms, and its marks are the means around their 10% and 90% points. Its count includes its share of the bonds, so a formally empty shell has one too.", "Energies are from the valence-band top, and states are counted down to −17 eV. A shell may have gaps between its marks, so its centre is a mean and needn't be a level. Weight in a distant band can pull a mark far out, and the centre too.", "The shares of the highest filled and the lowest empty state are means over any states that are degenerate with them. Those within 0.3 eV can differ, since a flatter band nearby can outweigh that state.", "The rest of the states lies in shells that aren't named, such as most elements' outer s, or in no orbital, as between the atoms. Most metals' empty p shells aren't projected on, so their neighbours' counts and shares take in part of that weight.", "These states are calculated without spin–orbit coupling, which would split Rb 4p, Se 4p and Sn 5p.", "The remaining notes are on the crystal's structure and ground state.", "The gap in r²SCAN+rVV10 is typically 20 to 30% too narrow, by our tests."], "structure": {"cell": {"a": 6.761, "b": 6.54, "c": 7.998, "alpha": 92.98, "beta": 115.88, "gamma": 110.58}, "sites": [["Rb", "2i", 0.2376, 0.1778, 0.3685], ["Sn", "2i", 0.2293, 0.5266, 0.9316], ["Se", "2i", 0.1917, 0.6431, 0.6152], ["S", "2i", 0.234, 0.6839, 0.2156], ["S", "2i", 0.321, 0.201, 0.9451]], "relaxed_in": "r²SCAN+rVV10", "starting_structure": "a calculated one from the Open Quantum Materials Database"}, "values": {"filled_shells": {"Rb 4p": {"electrons_per_atom": 6.0, "centre_eV": -10.41, "lower_mark_eV": -10.5, "upper_mark_eV": -10.3}, "Sn 5s": {"electrons_per_atom": 1.2, "centre_eV": -7.97, "lower_mark_eV": -13.5, "upper_mark_eV": -5.5}, "Sn 5p": {"electrons_per_atom": 2.0, "centre_eV": null, "lower_mark_eV": null, "upper_mark_eV": -2.1}, "Se 4p": {"electrons_per_atom": 4.4, "centre_eV": -2.42, "lower_mark_eV": -5.6, "upper_mark_eV": -0.3}, "S 3p": {"electrons_per_atom": 4.8, "centre_eV": -1.98, "lower_mark_eV": -4.9, "upper_mark_eV": -0.7}}, "shares_within_0.3_eV_of_the_valence_band_top_percent": {"Se 4p": 73, "S 3p": 24, "Sn 5p": 1, "the rest": 3}, "shares_within_0.3_eV_of_the_conduction_band_bottom_percent": {"S 3p": 43, "Sn 5s": 34, "Se 4p": 9, "Sn 5p": 5, "the rest": 9}, "shares_of_the_highest_filled_state_percent": {"Se 4p": 60, "S 3p": 37, "Sn 5p": 1, "the rest": 2}, "shares_of_the_lowest_empty_state_percent": {"S 3p": 42, "Sn 5s": 36, "Se 4p": 14, "Sn 5p": 1, "the rest": 7}}, "ground_state": {"method": "r²SCAN+rVV10", "program": "our DFT code", "energy_above_hull_meV_per_atom": 5, "magnetic_order": "none"}, "notes_on_the_results": {"notes": ["Part of Sn 5p lies far down, among the s bands, which pull its lower mark down to −12.7 eV, and can pull its centre too, which comes out at −5.67 eV, so neither is given as a value.", "The highest energy at which Rb 4p holds most of the states is −10.26 eV, and the next band begins 2.75 eV above that."]}, "run_times": {"this_property": ["Our DFT code, r²SCAN+rVV10 single point with density of states (10 atoms, 100 k-points, 800-point k-mesh for the density of states): 56 s on 16 vCPUs (Intel Xeon)."]}}